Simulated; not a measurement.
{"series": "surface segregation, as the crystal changes (dopant: Al; face: (001)-2×1; cover: none)", "what_changes": "the crystal", "about": "These values are gathered from the members' own records, and the series may have further members that aren't given here. A pair of members is compared in the methods that have both. The methods disagree on it if two put it in opposite orders, each by more than any stated margin, and it's otherwise too close to tell if one is within that margin. Signs are counted likewise. A percentage is null where the mean size is within the margin. Agreement between methods doesn't show that they're right.", "quantities": [{"quantity": "the segregation energy from a deep layer to the lowest site in the outermost layer of the atoms that it replaces, with any cover left in place, in eV", "methods_and_checks": ["Plane-wave PAW DFT on slabs in the DFT code, with no zero-point terms. The structures were relaxed with r²SCAN+rVV10, and any other method is a single point on those. This sort of step missed our check against measurements. Against 6 measured segregation enthalpies on Si(001) and Ge(001), r²SCAN+rVV10 was off by 0.29 eV on average (53% of their mean size), and too low in 4. On the same structures the error was 0.30 eV (53%) in HSE06-D3(BJ), 0.26 eV (47%) in rev-vdW-DF2, 0.28 eV (51%) in RPBE. Of 9 differences over 0.3 eV between those cases, r²SCAN+rVV10 had the right sign in 8, and was off by 0.39 eV (72%) on average. The references are all one laboratory's, from growth that may not have reached equilibrium, and no compound was checked. RPBE has no dispersion term, so can put a state that dispersion binds, as it does a large adsorbed molecule, far too high. The methods' agreement is therefore also counted without it. "], "members": [{"member": "Ge, in a cell of four dimers", "note": "Its own record lists a doubt.", "r²SCAN+rVV10": -0.28, "HSE06-D3(BJ)": -0.44, "rev-vdW-DF2": 0.13, "RPBE": 0.2}, {"member": "Si", "note": "Its own record lists a doubt. The program warned of one of its states in HSE06-D3(BJ).", "r²SCAN+rVV10": -1.32, "HSE06-D3(BJ)": -1.46, "rev-vdW-DF2": -1.07, "RPBE": -1.07}, {"member": "diamond", "note": "Its own record lists a doubt. The program warned of one of its states in rev-vdW-DF2 and RPBE.", "r²SCAN+rVV10": -6.39, "HSE06-D3(BJ)": -6.36, "rev-vdW-DF2": -6.13, "RPBE": -6.06}], "agreement": {"margin": 0.03, "all methods but RPBE": {"on_each_member's_sign": {"agree": 2, "disagree": 1}, "on_each_pair's_order": {"agree": 3, "disagree": 0}}, "all methods": {"on_each_member's_sign": {"agree": 2, "disagree": 1}, "on_each_pair's_order": {"agree": 3, "disagree": 0}}, "HSE06-D3(BJ) against r²SCAN+rVV10": {"on_each_member's_sign": {"agree": 3, "disagree": 0}, "on_each_pair's_order": {"agree": 3, "disagree": 0}, "mean_difference": -0.09, "mean_absolute_difference_as_percent_of_the_mean_size": 4.1, "mean_absolute_difference_in_changes_between_members_as_percent_of_their_mean_size": 3.1}, "rev-vdW-DF2 against r²SCAN+rVV10": {"on_each_member's_sign": {"agree": 2, "disagree": 1}, "on_each_pair's_order": {"agree": 3, "disagree": 0}, "mean_difference": 0.307, "mean_absolute_difference_as_percent_of_the_mean_size": 11.5, "mean_absolute_difference_in_changes_between_members_as_percent_of_their_mean_size": 2.6}, "RPBE against r²SCAN+rVV10": {"on_each_member's_sign": {"agree": 2, "disagree": 1}, "on_each_pair's_order": {"agree": 3, "disagree": 0}, "mean_difference": 0.353, "mean_absolute_difference_as_percent_of_the_mean_size": 13.3, "mean_absolute_difference_in_changes_between_members_as_percent_of_their_mean_size": 3.8}}}, {"quantity": "the segregation energy from a deep layer to the lowest site in the second outermost layer of the atoms that it replaces, with any cover left in place, in eV", "methods_and_checks": ["Plane-wave PAW DFT on slabs in the DFT code, with no zero-point terms. The structures were relaxed with r²SCAN+rVV10, and any other method is a single point on those. This sort of step missed our check against measurements. Against 6 measured segregation enthalpies on Si(001) and Ge(001), r²SCAN+rVV10 was off by 0.29 eV on average (53% of their mean size), and too low in 4. On the same structures the error was 0.30 eV (53%) in HSE06-D3(BJ), 0.26 eV (47%) in rev-vdW-DF2, 0.28 eV (51%) in RPBE. Of 9 differences over 0.3 eV between those cases, r²SCAN+rVV10 had the right sign in 8, and was off by 0.39 eV (72%) on average. The references are all one laboratory's, from growth that may not have reached equilibrium, and no compound was checked. RPBE has no dispersion term, so can put a state that dispersion binds, as it does a large adsorbed molecule, far too high. The methods' agreement is therefore also counted without it. "], "members": [{"member": "Ge, in a cell of four dimers", "note": "Its own record lists a doubt.", "r²SCAN+rVV10": -0.02, "HSE06-D3(BJ)": -0.03, "rev-vdW-DF2": 0.04, "RPBE": 0.01}, {"member": "Si", "note": "Its own record lists a doubt. The program warned of one of its states in HSE06-D3(BJ).", "r²SCAN+rVV10": -0.78, "HSE06-D3(BJ)": -0.89, "rev-vdW-DF2": -0.59, "RPBE": -0.61}, {"member": "diamond", "note": "Its own record lists a doubt. The program warned of one of its states in rev-vdW-DF2 and RPBE.", "r²SCAN+rVV10": -4.8, "HSE06-D3(BJ)": -4.69, "rev-vdW-DF2": -4.61, "RPBE": -4.61}], "agreement": {"margin": 0.03, "all methods but RPBE": {"on_each_member's_sign": {"agree": 2, "disagree": 0, "too_close_to_tell": 1}, "on_each_pair's_order": {"agree": 3, "disagree": 0}}, "all methods": {"on_each_member's_sign": {"agree": 2, "disagree": 0, "too_close_to_tell": 1}, "on_each_pair's_order": {"agree": 3, "disagree": 0}}, "HSE06-D3(BJ) against r²SCAN+rVV10": {"on_each_member's_sign": {"agree": 2, "disagree": 0, "too_close_to_tell": 1}, "on_each_pair's_order": {"agree": 3, "disagree": 0}, "mean_difference": -0.00333, "mean_absolute_difference_as_percent_of_the_mean_size": 4.1, "mean_absolute_difference_in_changes_between_members_as_percent_of_their_mean_size": 4.6}, "rev-vdW-DF2 against r²SCAN+rVV10": {"on_each_member's_sign": {"agree": 2, "disagree": 0, "too_close_to_tell": 1}, "on_each_pair's_order": {"agree": 3, "disagree": 0}, "mean_difference": 0.147, "mean_absolute_difference_as_percent_of_the_mean_size": 7.9, "mean_absolute_difference_in_changes_between_members_as_percent_of_their_mean_size": 2.7}, "RPBE against r²SCAN+rVV10": {"on_each_member's_sign": {"agree": 2, "disagree": 0, "too_close_to_tell": 1}, "on_each_pair's_order": {"agree": 3, "disagree": 0}, "mean_difference": 0.13, "mean_absolute_difference_as_percent_of_the_mean_size": 7.0, "mean_absolute_difference_in_changes_between_members_as_percent_of_their_mean_size": 3.3}}}]}